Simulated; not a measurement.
{"formula": "SrFeRhGe2", "space_group": "I-4m2", "property": "magnetic moments under pressure", "method": {"name": "r²SCAN, from cells of slightly less and more volume with the shape and atoms relaxed, at 0 K", "program": "dft", "known_error": "In our tests of r²SCAN on three strongly magnetic metals, the net moment's fall with pressure was within 12% of the measured one in two of them, but three times too small in YFe₂, and in 29 crystals whose d ln m/d ln V was 1 or more, another meta-GGA found no magnetic order in half, and typically differed by a factor of two in the rest."}, "notes": ["The remaining notes are on the crystal's structure and ground state.", "r²SCAN puts the magnetic metals Cr, Fe and Co too low in energy beside many of their compounds, so one that has been made can seem unstable, most of all where that element is among its competing phases.", "r²SCAN can give a metal moments that are too large, or that the real one lacks, and can choose the wrong order."], "caution": "The crystal's structure or ground state is in some doubt; see the notes after the results.", "structure": {"cell": {"a": 4.149, "c": 10.931}, "sites": [["Sr", "2a", 0, 0, 0], ["Fe", "2c", 0, 0.5, 0.25], ["Rh", "2d", 0, 0.5, 0.75], ["Ge", "4e", 0, 0, 0.3692]], "relaxed_in": "r²SCAN", "starting_structure": "a calculated one from the Alexandria database"}, "values": {"log_moment_slope_with_log_volume": 0.42, "hydrostatic_bulk_modulus_GPa": 76.4}, "ground_state": {"method": "r²SCAN", "program": "dft", "energy_above_hull_meV_per_atom": 75, "magnetic_order": "antiferromagnetic"}, "notes_on_the_results": {"notes": ["With 2% less and more volume (steps of 0.02 in ln V), and the shape and atoms relaxed, in the same magnetic order, the pressure changes by +1.64 and −1.42 GPa, which is a bulk modulus of 76.4 GPa. Each 1% of volume changes a by 0.26% and c by 0.48%.", "The integral of the spin density's size, which is 0.66 μB per atom, changes by −0.93% when squeezed and by +0.76% when stretched, so d ln m/d ln V is 0.42.", "The remaining notes are on the crystal's structure and ground state.", "In its magnetic order, a distortion strains the crystal by up to 0.8% and shifts atoms by up to 0.02 Å, which is averaged out in the structure that is given."]}, "run_times": {"this_property": ["r²SCAN relaxation in a fixed cell, 9 runs (10 atoms, 480 k-points, spin-polarised): from 44 s (2 steps) to 1.9 min (4 steps) on 16 vCPUs, summing to 12 min."]}}